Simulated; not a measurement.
{"title": "Hydrogen abstraction by a radical, on α-cristobalite SiO₂(101) with 4.9 single silanols per nm²: first Si(OEt)₄ binds at O–H and loses OEt as EtOH; and in this step the radical NH₂ takes a hydrogen from the grafted group's OEt", "sort": "hydrogen abstraction by a radical", "process": "Steps of this sort occur in a plasma's half-cycle of atomic layer deposition. These molecules and this surface are one of many combinations that were calculated for comparison, and need not be a working process.", "equation": "O–Si(OEt)₃* + NH₂ → O–Si(OEt)₂(OCHMe)* + NH₃", "notation": "A star marks what is bound to the surface. The atoms before a grafted atom count the surface's hydrogens that its ligands have taken, and it may be bonded to more. OEt is ethoxo.", "surface": "α-cristobalite SiO₂(101) with 4.9 single silanols per nm², carrying the product of O–H* + Si(OEt)₄ → O–Si(OEt)₃* + EtOH. Its Si atom is bonded to one O of the face's own", "molecules": ["Si(OEt)₄, tetraethoxysilane (TEOS)", "NH₂, amino radical"], "series": [{"series": "on α-cristobalite SiO₂(101) with 4.9 single silanols per nm²: first Si(OEt)₄ binds at O–H and loses OEt as EtOH; and in this step the radical R takes a hydrogen from the grafted group's OEt", "what_changes": "the radical R", "here": "NH₂"}], "method": {"slab": "The slab was cut from the bulk crystal, with two sheets of tetrahedra. Its lowest layers are held at the bulk's places, and their cut bonds are capped with H. Its top was annealed with the learned potential PET-MAD-S 1.6, and r²SCAN+rVV10 then chose among several forms. The cell has r²SCAN+rVV10's own lattice constants. For this record DFT relaxed all but the 40 held atoms of the slab's 136 (Si₃₃C₆H₃₀O₆₇), in a periodic cell of 12.86 by 12.86 Å at 99° (1.63 nm²) that is 27.5 Å high. Any DFT that went into making the slab beforehand, as for its lattice constants, was done in our DFT code, another plane-wave PAW code.", "dft": "Plane-wave PAW DFT in VASP 6.6.1, with a cutoff of 500 eV, the Γ point alone, Gaussian smearing of 0.01 eV and a dipole correction. Each gas is one molecule in a box, at the same cutoff. The PAW datasets are VASP's C_GW_new, H_GW, N_GW_new, O_GW_new and Si, whose projectors are applied in real space on slabs. Structures were converged on r²SCAN+rVV10's own forces, to 0.03 eV/Å unless a doubt says otherwise, by our optimiser, in which a learned potential only chooses the next point. Each energy is then a single point from a fresh start, with its total moment held at a whole number. Where a closed shell on a slab had orbitals that polarise easily, or a narrow gap, a start with opposed moments was tried too, and a triplet if that won, if the gap was narrow or, in r²SCAN+rVV10, if one atom had filled and empty levels close together. A molecule with a small gap was tried at other total moments. Other methods began from r²SCAN+rVV10's moments, and on a slab kept an open shell's total. The lowest state is given, and that search can miss a lower one. The values in HSE06-D3(BJ), rev-vdW-DF2 and RPBE are such single points on r²SCAN+rVV10's structures, and not those methods' own minima or saddles. RPBE has no dispersion term, so can put a state that dispersion binds, as it does a large adsorbed molecule, far too high. Short launches in RPBE start each run, seed its spins, and print the charges of r²SCAN+rVV10's orbitals, which they then hold still. Their energies and forces, of which VASP can warn, aren't used.", "search": "The radical was set down by rule at the 2 most open sites, and the path was sought in DFT from there, with no wider search. Each saddle has a negative curvature in DFT, and was followed down on both sides. Another path, or another reaction altogether, may exist.", "clusters": "A value “on a cluster” is the slab's in HSE06-D3(BJ), plus the named method's less HSE06-D3(BJ)'s on C2H8NO, which is cut from each structure around the reacting atoms, with H on its 1 cut bonds. A gas is its own cluster. Those runs are PySCF's, all-electron and scalar-relativistic (X2C), with density fitting and no counterpoise correction. The functionals are in x2c-TZVPPall with added diffuse functions, and the VV10 and rVV10 terms are evaluated on densities that were converged without them. CCSD(T) is on restricted Hartree–Fock orbitals in x2c-TZVPPall, with a frozen core, and without the empty natural orbitals that MP2 and HSE06 hardly fill. MP2 adds those orbitals and the step to x2c-QZVPPall with diffuse functions, without extrapolating. Whatever the cluster leaves out, such as most of a molecule's binding by dispersion, stays the hybrid's. As a test of the cut, the change from r²SCAN+rVV10 to HSE06-D3(BJ) in the barrier differs by 0.01 eV between cluster and slab, or 5% of that value. In six other cases, ωB97M-V's values on a cluster lay a mean 0.07 eV (6%) from its values on the whole slab in our DFT code, mostly binding more, and 0.19 eV (25%) for one adsorption.", "zero_point_terms": "They are harmonic, from the vibrations of 11 atoms at and around the reacting bonds, with all the others held. Each is for r²SCAN+rVV10's own states, and needn't suit a method whose value is between others. DFT's are from central differences of 0.03 Å, which soften the turning of an X–H, so that a free H₂'s or HF's reads up to about 200i cm⁻¹. "}, "known_errors": ["This sort of step hasn't been checked against measurements. Where 17 of our saddles' energies from the gas were set against experiments, mostly for small molecules on silicon and metals, r²SCAN+rVV10 was off by 0.38 eV on average (70% of their mean size), and too low in 16. On the same structures the error was 0.30 eV (55%) in rev-vdW-DF2, 0.28 eV (51%) in RPBE. These checks, and any counts of repeated searches, are from calculations in our DFT code, another code. On our DFT code's structures for 81 cases, VASP's barriers and energies differed from that code's by a mean 0.016 eV in r²SCAN+rVV10 (1.4% of their mean size), by 0.009 eV or less in HSE06-D3(BJ) and RPBE (under 1%), and by 0.031 eV in rev-vdW-DF2 (3%). In the 38 quickest of 64 cases that were repeated whole, r²SCAN+rVV10's values differed by a median 0.013 eV (1%). But three of those searches ended with another path or site, and had values up to fourfold, or 1.5 eV, apart.", "In our DFT code, a finer k-mesh moved barriers and reaction energies by under 0.01 eV on average (under 1%), and by 0.17 eV at most.", "Energies are electronic ones, extrapolated to no smearing, with no zero-point, thermal or entropy terms and no spin–orbit coupling. They hold for this slab and coverage, and the slab's size wasn't varied for this case."], "doubts": ["Some of these results are doubtful; see the notes after them."], "reacting_bonds": {"site_and_mechanism": "from a CH₂ bonded to one C and one O", "bonds_to_form": ["N137–H120"], "bonds_to_break": ["C114–H120"]}, "outcome": "One saddle was found on the path. The path's largest rise is from the path's end to the products apart.", "values": [{"quantity": "barrier", "definition": "The energy of the saddle less that of the path's start.", "eV": {"r²SCAN+rVV10": 0.17, "CCSD(T) on a cluster": 0.49, "HSE06-D3(BJ)": 0.25, "rev-vdW-DF2": 0.05, "RPBE": 0.16, "ωB97M-V on a cluster": 0.43}, "agreement": "The slab's 3 methods with dispersion span 0.20 eV, or 118% of r²SCAN+rVV10's value.", "zero_point_term_to_add_eV": {"r²SCAN+rVV10": -0.06}}, {"quantity": "saddle's energy from the gas", "definition": "The energy of the saddle less that of the reactants apart. It's negative where the saddle lies below the gas's level.", "eV": {"r²SCAN+rVV10": 0.02, "CCSD(T) on a cluster": 0.35, "HSE06-D3(BJ)": 0.1, "rev-vdW-DF2": -0.12, "RPBE": -0.01, "ωB97M-V on a cluster": 0.29}, "agreement": "The slab's 3 methods with dispersion disagree on the sign, and span 0.22 eV.", "zero_point_term_to_add_eV": {"r²SCAN+rVV10": -0.03}}, {"quantity": "reverse barrier", "definition": "The energy of the saddle less that of the path's end.", "eV": {"r²SCAN+rVV10": 0.78, "CCSD(T) on a cluster": 0.97, "HSE06-D3(BJ)": 0.85, "rev-vdW-DF2": 0.69, "RPBE": 0.75, "ωB97M-V on a cluster": 0.99}, "agreement": "The slab's 3 methods with dispersion span 0.16 eV, or 21% of r²SCAN+rVV10's value.", "zero_point_term_to_add_eV": {"r²SCAN+rVV10": -0.09}}, {"quantity": "largest rise", "definition": "Each method's own largest rise from one state to a later one, between the reactants and the products, among the states that it calculated. In r²SCAN+rVV10 it's from the path's end to the products apart.", "eV": {"r²SCAN+rVV10": 0.27, "CCSD(T) on a cluster": 0.49, "HSE06-D3(BJ)": 0.26, "rev-vdW-DF2": 0.26, "RPBE": 0.16, "ωB97M-V on a cluster": 0.43}, "agreement": "The slab's 3 methods with dispersion span 0.01 eV, or 4% of r²SCAN+rVV10's value.", "zero_point_term_to_add_eV": {"r²SCAN+rVV10": -0.05}}, {"quantity": "adsorption energy", "definition": "The energy of the path's start less that of the reactants apart. It's negative where the gas binds, before it reacts. That state is only where the aimed path led, and no other place was searched.", "eV": {"r²SCAN+rVV10": -0.15, "CCSD(T) on a cluster": -0.14, "HSE06-D3(BJ)": -0.15, "rev-vdW-DF2": -0.17, "RPBE": -0.16, "ωB97M-V on a cluster": -0.14}, "agreement": "The slab's 3 methods with dispersion agree on the sign, and span 0.02 eV, or 13% of r²SCAN+rVV10's value. RPBE, without dispersion, has the same sign as r²SCAN+rVV10.", "zero_point_term_to_add_eV": {"r²SCAN+rVV10": 0.03}}, {"quantity": "reaction energy", "definition": "The energy of the products apart less that of the reactants apart. It's negative where the step releases energy. The surface after was relaxed from this path's end, and may not be in its lowest form.", "eV": {"r²SCAN+rVV10": -0.49, "CCSD(T) on a cluster": -0.38, "HSE06-D3(BJ)": -0.5, "rev-vdW-DF2": -0.55, "RPBE": -0.73, "ωB97M-V on a cluster": -0.45}, "agreement": "The slab's 3 methods with dispersion agree on the sign, and span 0.06 eV, or 12% of r²SCAN+rVV10's value. RPBE, without dispersion, has the same sign as r²SCAN+rVV10.", "zero_point_term_to_add_eV": {"r²SCAN+rVV10": 0.02}}, {"quantity": "reaction energy before anything leaves", "definition": "The energy of the path's end less that of the reactants apart.", "eV": {"r²SCAN+rVV10": -0.75, "CCSD(T) on a cluster": -0.62, "HSE06-D3(BJ)": -0.76, "rev-vdW-DF2": -0.81, "RPBE": -0.76, "ωB97M-V on a cluster": -0.7}, "agreement": "The slab's 3 methods with dispersion agree on the sign, and span 0.06 eV, or 8% of r²SCAN+rVV10's value. RPBE, without dispersion, has the same sign as r²SCAN+rVV10.", "zero_point_term_to_add_eV": {"r²SCAN+rVV10": 0.06}}, {"quantity": "desorption energy of what leaves", "definition": "The energy of the products apart less that of the path's end. It includes the surface's relaxation afterwards, and no barrier to it was searched for.", "eV": {"r²SCAN+rVV10": 0.27, "CCSD(T) on a cluster": 0.24, "HSE06-D3(BJ)": 0.26, "rev-vdW-DF2": 0.26, "RPBE": 0.03, "ωB97M-V on a cluster": 0.24}, "agreement": "The slab's 3 methods with dispersion agree on the sign, and span 0.01 eV, or 4% of r²SCAN+rVV10's value.", "zero_point_term_to_add_eV": {"r²SCAN+rVV10": -0.05}}], "rate_constants": {"about": "log₁₀ of rates in s⁻¹ over one saddle at one site, by harmonic transition-state theory. Each takes its method's energies, and r²SCAN+rVV10's quantum vibrations of the atoms that the zero-point terms cover, with those under 50 cm⁻¹ raised to that. The spread is that of the methods with dispersion. It isn't the whole error, since tunnelling, other paths, anharmonic motion and the other atoms' entropy are left out. None is given where a barrier is too low for the theory, or from a molecule that the method binds by under 3kT. They haven't been checked against measurements, and aren't rates of growth or etching.", "tables": [{"of": "From the gas over the saddle. It's for a free site and an ideal gas at 1 Torr, and holds while adsorbed molecules mostly desorb again. None is given where they would mostly fill the site.", "rates": [{"celsius": 100, "log10_per_second": {"r²SCAN+rVV10": 3.1, "CCSD(T) on a cluster": -1.3, "HSE06-D3(BJ)": 2.1, "rev-vdW-DF2": 5.0, "RPBE": 3.5, "ωB97M-V on a cluster": -0.5}, "spread_in_decades": 6.3}, {"celsius": 200, "log10_per_second": {"r²SCAN+rVV10": 3.1, "CCSD(T) on a cluster": -0.4, "HSE06-D3(BJ)": 2.3, "rev-vdW-DF2": 4.6, "RPBE": 3.4, "ωB97M-V on a cluster": 0.3}, "spread_in_decades": 5.0}, {"celsius": 300, "log10_per_second": {"r²SCAN+rVV10": 3.1, "CCSD(T) on a cluster": 0.2, "HSE06-D3(BJ)": 2.5, "rev-vdW-DF2": 4.4, "RPBE": 3.4, "ωB97M-V on a cluster": 0.8}, "spread_in_decades": 4.2}, {"celsius": 400, "log10_per_second": {"r²SCAN+rVV10": 3.2, "CCSD(T) on a cluster": 0.7, "HSE06-D3(BJ)": 2.6, "rev-vdW-DF2": 4.2, "RPBE": 3.4, "ωB97M-V on a cluster": 1.2}, "spread_in_decades": 3.5}]}, {"of": "From the path's start over the saddle. The molecule can desorb instead, so this doesn't rank gases by how readily they react.", "rates": [{"celsius": 100, "log10_per_second": {"r²SCAN+rVV10": 9.6, "CCSD(T) on a cluster": 5.3, "HSE06-D3(BJ)": 8.6, "rev-vdW-DF2": null, "RPBE": 9.9, "ωB97M-V on a cluster": 6.1}}, {"celsius": 200, "log10_per_second": {"r²SCAN+rVV10": null, "CCSD(T) on a cluster": null, "HSE06-D3(BJ)": 9.0, "rev-vdW-DF2": null, "RPBE": 10.0, "ωB97M-V on a cluster": null}}]}, {"of": "Backwards from the path's end over the saddle. The molecule can desorb instead, so this doesn't rank gases by how readily they react.", "rates": [{"celsius": 100, "log10_per_second": {"r²SCAN+rVV10": 2.0, "CCSD(T) on a cluster": -0.7, "HSE06-D3(BJ)": 0.9, "rev-vdW-DF2": 3.2, "RPBE": null, "ωB97M-V on a cluster": -0.9}, "spread_in_decades": 4.1}, {"celsius": 200, "log10_per_second": {"r²SCAN+rVV10": 3.8, "CCSD(T) on a cluster": 1.7, "HSE06-D3(BJ)": 3.0, "rev-vdW-DF2": 4.8, "RPBE": null, "ωB97M-V on a cluster": 1.6}, "spread_in_decades": 3.2}, {"celsius": 300, "log10_per_second": {"r²SCAN+rVV10": 5.0, "CCSD(T) on a cluster": 3.3, "HSE06-D3(BJ)": 4.3, "rev-vdW-DF2": 5.8, "RPBE": null, "ωB97M-V on a cluster": 3.2}, "spread_in_decades": 2.6}, {"celsius": 400, "log10_per_second": {"r²SCAN+rVV10": 5.9, "CCSD(T) on a cluster": 4.4, "HSE06-D3(BJ)": 5.3, "rev-vdW-DF2": 6.5, "RPBE": null, "ωB97M-V on a cluster": 4.3}, "spread_in_decades": 2.2}]}]}, "notes": ["A separate search over sites and conformers found no product of this equation alone that lies more than 0.05 eV below this path's.", "HSE06-D3(BJ)'s exact exchange is on VASP's coarser grid (PRECFOCK = Fast). "], "states": {"about": "All of these are r²SCAN+rVV10's, unless a key names another method. An atom's number is its place in the cell, and a bonded neighbour is any atom within about 1.3 times the sum of the covalent radii, which at a saddle can be a mere contact. Energies count from the surface before the step, with any arriving gas far away. An imaginary wavenumber is from DFT's curvature along a direction that the optimiser's model gave, so its size is roughly a lower limit. Stiff vibrations are the harmonic ones above 1300 cm⁻¹, of the atoms around the reacting bonds alone. An atom's moment is that within its Voronoi cell. A slab's gap and edges are those of the whole thin slab at its k-points, surface states and underside included, so they aren't the material's own. Where a molecule has no bound empty level, its LUMO is a state of its box. The dipole is the whole cell's, and is positive where its positive end is on top. Bader's charges are from VASP's smooth valence density, in basins that critic2 found, and in tests lay up to 0.23 e from those of our DFT code (about 6% of Si's, and 10% of H's). ", "in_order": [{"state": "the surface before the step", "is": "a minimum", "lengths_Å": {"C114–H120": 1.09}, "bonded_neighbours_Å": {"C114": "H120 1.09, H119 1.10, O115 1.44, C113 1.51", "H120": "C114 1.09"}, "bader_charges_e": {"C114": 0.55, "H120": 0.03}, "gap_eV": {"r²SCAN+rVV10": 6.05, "HSE06-D3(BJ)": 7.06}, "band_edges_from_the_vacuum_eV": {"r²SCAN+rVV10": {"highest_filled": -7.14, "lowest_empty": -1.09}, "HSE06-D3(BJ)": {"highest_filled": -8.0, "lowest_empty": -0.94}}, "dipole_e_Å": 0.33}, {"state": "the arriving gas", "is": "a molecule of NH₂", "stiff_vibrations_per_cm": [1527, 3339, 3430], "bonded_neighbours_Å": {"N137": "H138 1.03, H139 1.03"}, "bader_charges_e": {"N137": -0.76}, "moments_muB": {"molecule": 1.0, "N137": 0.86}, "homo_lumo_gap_eV": {"r²SCAN+rVV10": 3.94, "HSE06-D3(BJ)": 5.16}}, {"state": "the path's start", "is": "a minimum", "energy_eV": -0.15, "lengths_Å": {"N137–H120": 2.39, "C114–H120": 1.1}, "bonded_neighbours_Å": {"C114": "H119 1.10, H120 1.10, O115 1.44, C113 1.51", "H120": "C114 1.10", "N137": "H139 1.03, H138 1.03"}, "bader_charges_e": {"C114": 0.46, "H120": 0.07, "N137": -0.83, "sum over the atoms from the gas": -0.01}, "moments_muB": {"cell": 1.0, "N137": 0.83}, "gap_eV": {"r²SCAN+rVV10": 3.31, "HSE06-D3(BJ)": 4.55}, "dipole_e_Å": 0.25}, {"state": "the saddle", "is": "a saddle", "energy_eV": 0.02, "lengths_Å": {"N137–H120": 1.39, "C114–H120": 1.24}, "angles_deg": {"C114–H120–N137": 174}, "imaginary_wavenumber_per_cm": 1006, "bonded_neighbours_Å": {"C114": "H119 1.10, H120 1.24, O115 1.41, C113 1.50", "H120": "C114 1.24", "N137": "H139 1.03, H138 1.03"}, "bader_charges_e": {"C114": 0.42, "H120": 0.22, "N137": -0.98}, "moments_muB": {"cell": 1.0, "N137": 0.51, "C114": 0.23}, "gap_eV": {"r²SCAN+rVV10": 2.19, "HSE06-D3(BJ)": 3.22}, "dipole_e_Å": 0.09}, {"state": "the path's end", "is": "a minimum", "energy_eV": -0.75, "lengths_Å": {"N137–H120": 1.02, "C114–H120": 2.44}, "bonded_neighbours_Å": {"C114": "H119 1.09, O115 1.38, C113 1.48", "H120": "N137 1.02", "N137": "H139 1.01, H138 1.02, H120 1.02"}, "bader_charges_e": {"C114": 0.45, "H120": 0.42, "N137": -1.26}, "moments_muB": {"cell": 1.0, "C114": 0.66, "O115": 0.11}, "gap_eV": {"r²SCAN+rVV10": 2.79, "HSE06-D3(BJ)": 3.57}, "dipole_e_Å": 0.21}, {"state": "the surface after the step", "is": "a minimum", "stiff_vibrations_per_cm": [1366, 1409, 1446, 1470, 2954, 3043, 3109, 3136], "bonded_neighbours_Å": {"C114": "H119 1.09, O115 1.38, C113 1.47"}, "bader_charges_e": {"C114": 0.43}, "moments_muB": {"cell": 1.0, "C114": 0.71}, "gap_eV": {"r²SCAN+rVV10": 2.91, "HSE06-D3(BJ)": 3.67}, "band_edges_from_the_vacuum_eV": {"r²SCAN+rVV10": {"highest_filled": -4.22, "lowest_empty": -1.31}, "HSE06-D3(BJ)": {"highest_filled": -4.82, "lowest_empty": -1.15}}, "dipole_e_Å": 0.33}, {"state": "the leaving gas", "is": "a molecule of NH₃", "lengths_Å": {"N137–H120": 1.01}, "stiff_vibrations_per_cm": [1662, 1666, 3449, 3571, 3572], "bonded_neighbours_Å": {"H120": "N137 1.01", "N137": "H138 1.01, H139 1.01, H120 1.01"}, "bader_charges_e": {"H120": 0.41, "N137": -1.24}, "homo_lumo_gap_eV": {"r²SCAN+rVV10": 6.21, "HSE06-D3(BJ)": 6.75}}]}, "structures": {"about": "Positions in Å of the reacting groups and the atoms that hold them, with the vacuum along +z. The slab is periodic in its plane, so two bonded atoms may be printed a cell apart. The minima and saddles are r²SCAN+rVV10's.", "the path's start": "C113 -1.87 10.48 16.78; C114 -0.90 11.43 16.12; O115 0.44 10.91 16.27; H119 -1.14 11.55 15.06; H120 -0.93 12.42 16.60; N137 -0.22 14.63 17.16; H138 -0.03 15.10 16.26; H139 -1.16 14.95 17.40", "the saddle": "C113 -1.89 10.18 16.64; C114 -0.94 11.12 15.96; O115 0.41 10.75 16.19; H119 -1.14 11.25 14.90; H120 -1.08 12.23 16.49; N137 -1.15 13.54 16.96; H138 -0.39 13.94 16.41; H139 -1.99 13.83 16.44", "the path's end": "C113 -1.97 10.77 16.79; C114 -0.91 11.38 15.96; O115 0.38 10.96 16.22; H119 -1.11 11.70 14.94; H120 -0.60 13.65 16.80; N137 -0.22 14.53 17.14; H138 0.03 15.07 16.31; H139 -0.97 15.02 17.60"}, "notes_on_the_results": {"doubts": ["The radical takes a hydrogen bond from a surface OH neither at the path's start nor at its top saddle. "]}, "run_times": ["search for the lowest product with the learned potential PET-MAD and D3(BJ), 2 runs (139 to 145 atoms): 788 to 1,101 s each on 16 vCPUs (AMD EPYC).", "first guesses at the step's saddles with the learned potential PET-MAD and D3(BJ) (145 atoms): 790 s on 16 vCPUs (AMD EPYC).", "relaxations with a learned potential, and not DFT (136 atoms): 92 s on one shared H100.", "checks of the proposed structures with the learned potential PET-MAD and D3(BJ) (145 atoms): 71 s on 8 vCPUs (Intel Xeon).", "single points of a molecule or a capped cluster in HSE06-D3(BJ), ωB97M-V, r²SCAN+rVV10, in a triple-zeta basis, in PySCF, 7 runs (3 to 12 atoms): 9 to 100 s each on 8 vCPUs (AMD EPYC, Intel Xeon).", "CCSD(T) of a molecule or a capped cluster in a triple-zeta basis, with MP2 in a quadruple-zeta one, in PySCF, 7 runs (3 to 12 atoms): 6 to 147 s each on 8 vCPUs (AMD EPYC, Intel Xeon)."]}